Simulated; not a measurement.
{"formula": "Pr3Ni13B2", "space_group": "P6/mmm", "property": "electric field gradients and quadrupole couplings", "method": {"name": "r²SCAN", "program": "our DFT code", "known_error": "In our tests on 74 crystals, none a known magnet or with a U, 83 quadrupole couplings lay typically 10% from the measured ones, but small ones can be far off, and in four salts with nearly degenerate d orbitals Fe's Mössbauer splittings were mostly 1.6 to 3 times too large."}, "notes": ["The gradients are for atoms at rest. Vzz is the tensor's principal value of largest size. A coupling is the size of eQVzz/h, for the isotope's tabulated quadrupole moment Q (Stone, IAEA, INDC(NDS)-0833, 2021). A site's number counts its element's sites in the structure's order.", "The gradients are those of the magnetic state, whose order, uneven filling of the orbitals or slight distortion can give a site a gradient or an asymmetry that the structure's symmetry forbids. Where it makes a site's atoms differ, the largest is given. An NQR line leaves out the hyperfine field of that order, which would split it.", "In our tests on five metals of lanthanides with 4f in the core, each relaxed in both codes, our DFT code's and VASP's gradients at atoms other than the lanthanide and Pt differed by up to a quarter, and small ones and their asymmetries by more.", "Any hyperfine field from the 4f moments of Pr is left out.", "The remaining notes are on the crystal's structure and ground state.", "Pr is calculated as trivalent, with its 4f electrons held in the core, so their moment and levels are left out. Its PAW file is pslibrary's, regenerated with an added f projector that was set by agreement with VASP."], "caution": "Some of these results are doubtful; see the notes after them.", "structure": {"cell": {"a": 5.02, "c": 10.836}, "sites": [["Pr", "1a", 0, 0, 0], ["Pr", "2e", 0, 0, 0.3276], ["Ni", "3g", 0.5, 0, 0.5], ["Ni", "4h", "1/3", "2/3", 0.3196], ["Ni", "6i", 0.5, 0, 0.1326], ["B", "2c", "1/3", "2/3", 0]], "relaxed_in": "r²SCAN", "starting_structure": "a calculated one from the Materials Project"}, "values": {"sites": {"Pr1": {"Vzz_1e21_V_per_m2": null}, "Pr2": {"Vzz_1e21_V_per_m2": null}, "Ni1": {"Vzz_1e21_V_per_m2": -1.01, "asymmetry": 0.56, "isotope": "61Ni", "quadrupole_coupling_size_MHz": 3.95, "highest_NQR_line_MHz": 2.08}, "Ni2": {"Vzz_1e21_V_per_m2": -0.35, "asymmetry": 0.0, "isotope": "61Ni", "quadrupole_coupling_size_MHz": 1.39, "highest_NQR_line_MHz": 0.693}, "Ni3": {"Vzz_1e21_V_per_m2": -3.05, "asymmetry": 0.55, "isotope": "61Ni", "quadrupole_coupling_size_MHz": 11.9, "highest_NQR_line_MHz": 6.27}, "B": {"Vzz_1e21_V_per_m2": -0.5, "asymmetry": 0.0, "Vzz_axis": "along c", "isotope": "11B", "quadrupole_coupling_size_MHz": 0.486, "highest_NQR_line_MHz": 0.243}}}, "ground_state": {"method": "r²SCAN", "program": "our DFT code", "energy_above_hull_meV_per_atom": 3, "magnetic_order_without_4f_moments": "antiferromagnetic", "kind_of_order_is_decided_in_this_method": false}, "notes_on_the_results": {"notes": ["In 10²¹ V/m², Vzz comes out as +25.2 (asymmetry 0.00) at Pr1 and +10.7 (asymmetry 0.00) at Pr2. That isn't given as a value, since the 4f electrons are frozen as a round shell, which leaves out their own gradient.", "By Löwdin's projections, B's p orbital along the axis of Vzz holds 1.02 electrons, and the two across it 0.89 each on average. These counts move charge from anions to cations, so they compare only between sites with like neighbours, and to about 0.03 electron. In our tests an imbalance of under 0.2 electron followed the gradient poorly.", "The gradient at Ni1, Ni2 and Ni3 is less sure than the known error says. In our repeats of gradients over 0.3 × 10²¹ V/m² that passed our other checks, our DFT code's and VASP's sizes differed by over a quarter at 17 of 48 sites of Ni and 12 of 44 of Ir, against 4% of all others.", "At Ni1, Ni2 and Ni3, a coarser mesh of k-points may change the gradient by up to a quarter, or by 0.04 × 10²¹ V/m² where it is small.", "The remaining notes are on the crystal's structure and ground state.", "The magnetic order is undecided, since the lowest states are too close to rank with confidence. DFT often gives a metal weak moments, outside its 4f shells, that the real one lacks, so this one's may not be real. In the real crystal, ordered 4f spins can induce such weak moments, and set their order."]}, "run_times": {"this_property": ["Our DFT code, r²SCAN single point with electric field gradients, 2 runs (36 atoms, spin-polarised): 55 s (128 k-points) and 73 s (300 k-points) on 16 vCPUs (AMD EPYC).", "Our DFT code, r²SCAN single point (36 atoms, 300 k-points, spin-polarised): 85 s on 16 vCPUs (AMD EPYC).", "Together these used 57 vCPU-minutes."]}}